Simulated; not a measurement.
{"formula": "NaCuSe2", "space_group": "Pnnm", "property": "effective masses", "method": {"name": "r²SCAN without spin–orbit coupling or phonons, as the bare bands' conductivity masses, averaged over each edge's carriers at 300 K", "program": "The DFT code and BoltzTraP2 26.3.1", "known_error": "In our tests against HSE06 with spin–orbit coupling, r²SCAN's mean masses were 8% off for the electrons of 12 semiconductors and 13% off for the holes of nine, which were mostly too light."}, "notes": ["A carrier's mass is the harmonic mean over directions.", "The distance to the next band is the least at one k-point, among the states within 0.1 eV of the edge.", "Coordinates of k are in the reciprocal axes of the conventional cell.", "The remaining notes are on the crystal's structure and ground state.", "r²SCAN puts Cu's and Ag's filled d levels too high, so such a compound's gap is typically 0.6 to 1.1 eV too narrow, and can close."], "values": {"electron_mass_mₑ": 0.67, "electron_masses_by_direction_mₑ": {"along c": 0.29, "along a": 1.6, "along b": 2.1}, "electron_density_of_states_mass_mₑ": 4.4, "effective_density_of_conduction_states_at_300_K_per_cm3": 2.3e+20, "conduction_bottom_at": "near k = (0.33, 0.06, 0.21)", "distance_to_the_next_conduction_band_eV": 0.0, "hole_mass_mₑ": 1.6, "hole_masses_by_direction_mₑ": {"along a": 1.4, "along b": 1.8, "along c": 1.9}, "hole_density_of_states_mass_mₑ": 2.6, "effective_density_of_valence_states_at_300_K_per_cm3": 1.1e+20, "valence_top_at": "Γ", "distance_to_the_next_valence_band_eV": 0.03}, "structure": {"cell": {"a": 6.753, "b": 7.559, "c": 3.543}, "sites": [["Na", "2a", 0, 0, 0], ["Cu", "2d", 0, 0.5, 0.5], ["Se", "4g", 0.168, 0.3634, 0]], "relaxed_in": "r²SCAN", "starting_structure": "a calculated one, made by putting other elements into a structure from the Materials Project or the Crystallography Open Database and relaxing it with the learned potential PET-OMat"}, "ground_state": {"method": "r²SCAN", "program": "dft", "energy_above_hull_meV_per_atom": 11, "magnetic_order": "none"}, "run_times": {"this_property": ["r²SCAN single point with band energies, 2 runs (8 atoms, 126 k-points): 15 s (bands at 65 k-points) and 18 s (bands at 2 k-points) on 4 vCPUs.", "r²SCAN single point with band energies, 5 runs (8 atoms, 126 k-points): from 7 s (bands at 279 k-points) to 18 s (bands at 320 k-points) on 16 vCPUs, summing to 56 s.", "BoltzTraP2, band interpolation and Boltzmann transport (8 atoms, 5 bands, 819 irreducible k-points): 32 s on 4 vCPUs (AMD EPYC).", "Together these used 19 vCPU-minutes."]}}